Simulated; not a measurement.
{"material": "monolayer MoS₂ on Rh(100)", "family": "contacts to monolayer semiconductors", "design": {"channel": "MoS2", "contact": "Rh", "face": "(100)"}, "system": "monolayer MoS₂ on Rh(100)", "channel": "MoS₂", "contact": "Rh", "contact_structure": "fcc", "contact_face": "(100)", "method": "One unstrained sheet on a slab of the contact, relaxed in r²SCAN+rVV10 by our DFT code, with 0.1 eV of Gaussian smearing, from a structure that the learned potential PET-MAD had chosen and relaxed. The free sheet's HSE06 band edges, with spin–orbit shifts from r²SCAN in VASP, are placed by the electrostatic potential at the sheet's innermost atoms. The values are the cells' weighted mean.", "check_against_measurements": {"summary": "Against published spectra of 18 monolayers on clean conductors (such as those of Bruix et al.), hole barriers were 0.20 eV off (root mean square, and 0.64 at worst), and the change from one channel to another 0.13 eV off, while three monolayer transistors' electron barriers (Xing et al. and Liu et al.) were 0.16 to 0.63 eV under the calculated ones. The change from one contact to another is much less sure: in those spectra it was 0.23 eV off, no better than predicting no change (0.20), and in devices, mostly of thicker flakes that were calculated as one sheet, it was 0.34 eV off against 0.42, a gain that rests on one laboratory's series, with only 5 of 14 large calculated changes measured at half their size or more. One more measured contact gave no result, as its relaxation didn't settle. A later comparison, with one spectrum each of MoSSe, WSSe, PtTe₂, phosphorene, arsenene and PbI₂ (such as that of Sakano et al.), was worse: their hole barriers were 0.38 eV off (0.73 for phosphorene), and a change of channel 0.41 eV, against 0.73 for predicting none. Beyond those, only the dichalcogenides of Mo and W, PtSe₂, InSe and GaSe were compared. The other properties, the metallic compounds and most of the other contacts weren't.", "properties": {"electron barrier": {"bar": "missed, with an error of 0.23 eV in a change of contact in spectra, against 0.20 for predicting no change, though it met the bar in devices and, over all the spectra, for a change of channel", "least_change_taken_as_resolved": "0.45 eV"}, "hole barrier": {"bar": "missed, with an error of 0.23 eV in a change of contact in spectra, against 0.20 for predicting no change, though it met the bar in devices and, over all the spectra, for a change of channel", "least_change_taken_as_resolved": "0.45 eV"}}, "failed": {"a barrier's change between two contacts, against spectra": "an error in a change of 0.23 eV, against a bar of 0.40 and 0.20 for predicting no change, though it beat that against devices"}}, "limits": "This is an ideal, clean and static contact to an undoped sheet, unlike a metal that is evaporated straight onto one. The free sheet's edges are moved rigidly, which leaves out the contact's screening of the gap and the mixing of their states. Barriers read from transistors can be far lower. Only pure Fe, Co and Ni have spin, and no charge density wave is looked for, though a contact's free top layer can relax into one. The sheet can shift one thin slab's work function by up to about 0.3 eV.", "caution": "Some of these results are doubtful; see the notes after them.", "definitions": "The electron barrier is the sheet's conduction edge less the Fermi level, and the hole barrier the Fermi level less its valence edge. The spacing is between the two facing planes of atoms. The work of separation parts the two without letting either relax.", "free_sheet": {"structure": "2H", "lattice_A": [3.172, 3.172], "ionisation_energy_eV": 6.305, "electron_affinity_eV": 4.228}, "values": {"electron_barrier_eV": 0.88, "hole_barrier_eV": 1.198, "work_function_of_slab_underside_eV": 5.201, "vacuum_level_change_on_adding_sheet_eV": -0.172, "rigid_work_of_separation_J_per_m2": 1.901, "spacing_between_outer_planes_A": 2.174}, "cells": [{"contact_thickness": "5 planes", "contact_strains": [0.0258, -0.0129], "area_A2": 43.58, "weight": 0.5, "values": {"electron_barrier_eV": 0.891, "hole_barrier_eV": 1.187, "work_function_of_slab_underside_eV": 5.205, "vacuum_level_change_on_adding_sheet_eV": -0.169, "rigid_work_of_separation_J_per_m2": 1.906, "spacing_between_outer_planes_A": 2.169}, "largest_force_eV_per_A": 0.026, "structure_from_learned_potential": {"cell_A": [[0.0, 5.495, 0.0], [-7.931, -2.747, 0.0], [0.0, 0.0, 26.781]], "symbols": ["Mo", "S", "S", "Mo", "S", "S", "Mo", "S", "S", "Mo", "S", "S", "Mo", "S", "S", "Rh", "Rh", "Rh", "Rh", "Rh", "Rh", "Rh", "Rh", "Rh", "Rh", "Rh", "Rh", "Rh", "Rh", "Rh", "Rh", "Rh", "Rh", "Rh", "Rh", "Rh", "Rh", "Rh", "Rh", "Rh", "Rh", "Rh", "Rh", "Rh", "Rh"], "positions_A": [[-6.612, 3.714, 18.219], [-6.612, 5.54, 19.772], [-6.61, 5.496, 16.578], [-3.44, 3.705, 18.227], [-3.443, 5.538, 19.781], [-3.409, 5.515, 16.644], [-5.027, 6.434, 18.21], [-5.03, 8.27, 19.773], [-5.036, 8.278, 16.682], [-0.267, 3.687, 18.21], [-0.263, 5.523, 19.773], [-0.255, 5.53, 16.681], [-1.853, 6.453, 18.226], [-1.85, 8.285, 19.781], [-1.883, 8.262, 16.644], [-0.008, 0.002, 14.462], [-2.666, -0.004, 14.457], [-5.303, 0.002, 14.46], [0.01, 2.748, 14.454], [-2.623, 2.744, 14.456], [-5.278, 2.75, 14.461], [-6.609, 1.374, 12.598], [-1.322, 4.121, 12.598], [-3.965, 4.121, 12.598], [-6.609, -1.374, 12.598], [-1.322, 1.374, 12.598], [-3.965, 1.374, 12.598], [-5.287, 0.0, 10.704], [-7.931, 0.0, 10.704], [-2.644, 2.747, 10.704], [-5.287, 2.747, 10.704], [-7.931, 2.747, 10.704], [-2.644, 0.0, 10.704], [-3.965, -1.374, 8.801], [-6.609, -1.374, 8.801], [-1.322, 1.374, 8.801], [-3.965, 1.374, 8.801], [-6.609, 1.374, 8.801], [-1.322, 4.121, 8.801], [-2.644, 2.747, 7.0], [-5.287, 2.747, 7.0], [0.0, 0.0, 7.0], [-2.644, 0.0, 7.0], [-5.287, 0.0, 7.0], [0.0, 2.747, 7.0]]}, "structure_after_dft": {"cell_A": [[0.0, 5.495, 0.0], [-7.931, -2.747, 0.0], [0.0, 0.0, 26.781]], "symbols": ["Mo", "S", "S", "Mo", "S", "S", "Mo", "S", "S", "Mo", "S", "S", "Mo", "S", "S", "Rh", "Rh", "Rh", "Rh", "Rh", "Rh", "Rh", "Rh", "Rh", "Rh", "Rh", "Rh", "Rh", "Rh", "Rh", "Rh", "Rh", "Rh", "Rh", "Rh", "Rh", "Rh", "Rh", "Rh", "Rh", "Rh", "Rh", "Rh", "Rh", "Rh"], "positions_A": [[-6.611, 3.725, 18.219], [-6.611, 5.556, 19.751], [-6.611, 5.504, 16.557], [-3.439, 3.718, 18.22], [-3.442, 5.55, 19.765], [-3.412, 5.524, 16.622], [-5.022, 6.452, 18.197], [-5.027, 8.283, 19.763], [-5.035, 8.293, 16.669], [-0.269, 3.705, 18.197], [-0.264, 5.536, 19.763], [-0.256, 5.545, 16.669], [-1.852, 6.465, 18.22], [-1.849, 8.297, 19.765], [-1.88, 8.272, 16.623], [-0.001, -0.014, 14.466], [-2.657, -0.013, 14.444], [-5.302, -0.017, 14.468], [0.014, 2.729, 14.466], [-2.63, 2.731, 14.444], [-5.286, 2.731, 14.466], [-6.609, 1.374, 12.6], [-1.322, 4.121, 12.6], [-3.965, 4.121, 12.6], [-6.609, -1.374, 12.6], [-1.322, 1.374, 12.6], [-3.965, 1.374, 12.6], [-5.287, 0.0, 10.71], [-7.931, 0.0, 10.71], [-2.644, 2.747, 10.71], [-5.287, 2.747, 10.71], [-7.931, 2.747, 10.71], [-2.644, 0.0, 10.71], [-3.965, -1.374, 8.809], [-6.609, -1.374, 8.809], [-1.322, 1.374, 8.809], [-3.965, 1.374, 8.809], [-6.609, 1.374, 8.809], [-1.322, 4.121, 8.809], [-2.644, 2.747, 7.005], [-5.287, 2.747, 7.005], [0.0, 0.0, 7.005], [-2.644, 0.0, 7.005], [-5.287, 0.0, 7.005], [0.0, 2.747, 7.005]]}}, {"contact_thickness": "6 planes", "contact_strains": [0.0258, -0.0129], "area_A2": 43.58, "weight": 0.5, "values": {"electron_barrier_eV": 0.869, "hole_barrier_eV": 1.209, "work_function_of_slab_underside_eV": 5.198, "vacuum_level_change_on_adding_sheet_eV": -0.176, "rigid_work_of_separation_J_per_m2": 1.896, "spacing_between_outer_planes_A": 2.179}, "largest_force_eV_per_A": 0.018, "structure_from_learned_potential": {"cell_A": [[0.0, 5.495, 0.0], [-7.931, -2.747, 0.0], [0.0, 0.0, 28.674]], "symbols": ["Mo", "S", "S", "Mo", "S", "S", "Mo", "S", "S", "Mo", "S", "S", "Mo", "S", "S", "Rh", "Rh", "Rh", "Rh", "Rh", "Rh", "Rh", "Rh", "Rh", "Rh", "Rh", "Rh", "Rh", "Rh", "Rh", "Rh", "Rh", "Rh", "Rh", "Rh", "Rh", "Rh", "Rh", "Rh", "Rh", "Rh", "Rh", "Rh", "Rh", "Rh", "Rh", "Rh", "Rh", "Rh", "Rh", "Rh"], "positions_A": [[-6.612, 3.714, 20.112], [-6.612, 5.541, 21.665], [-6.61, 5.497, 18.472], [-3.441, 3.705, 20.12], [-3.443, 5.538, 21.674], [-3.409, 5.515, 18.536], [-5.027, 6.435, 20.102], [-5.03, 8.27, 21.666], [-5.036, 8.278, 18.574], [-0.267, 3.688, 20.102], [-0.263, 5.523, 21.666], [-0.254, 5.531, 18.574], [-1.853, 6.453, 20.118], [-1.85, 8.285, 21.674], [-1.883, 8.262, 18.537], [-0.008, 0.002, 16.353], [-2.666, -0.003, 16.349], [-5.303, 0.002, 16.351], [0.01, 2.748, 16.345], [-2.623, 2.744, 16.347], [-5.278, 2.75, 16.352], [-6.609, 1.374, 14.49], [-1.322, 4.121, 14.49], [-3.965, 4.121, 14.49], [-6.609, -1.374, 14.49], [-1.322, 1.374, 14.49], [-3.965, 1.374, 14.49], [-5.287, 0.0, 12.602], [-7.931, 0.0, 12.602], [-2.644, 2.747, 12.602], [-5.287, 2.747, 12.602], [-7.931, 2.747, 12.602], [-2.644, 0.0, 12.602], [-3.965, -1.374, 10.696], [-6.609, -1.374, 10.696], [-1.322, 1.374, 10.696], [-3.965, 1.374, 10.696], [-6.609, 1.374, 10.696], [-1.322, 4.121, 10.696], [-2.644, 2.747, 8.801], [-5.287, 2.747, 8.801], [0.0, 0.0, 8.801], [-2.644, 0.0, 8.801], [-5.287, 0.0, 8.801], [0.0, 2.747, 8.801], [-1.322, 1.374, 7.0], [-3.965, 1.374, 7.0], [-6.609, 1.374, 7.0], [-1.322, 4.121, 7.0], [-3.965, 4.121, 7.0], [-6.609, -1.374, 7.0]]}, "structure_after_dft": {"cell_A": [[0.0, 5.495, 0.0], [-7.931, -2.747, 0.0], [0.0, 0.0, 28.674]], "symbols": ["Mo", "S", "S", "Mo", "S", "S", "Mo", "S", "S", "Mo", "S", "S", "Mo", "S", "S", "Rh", "Rh", "Rh", "Rh", "Rh", "Rh", "Rh", "Rh", "Rh", "Rh", "Rh", "Rh", "Rh", "Rh", "Rh", "Rh", "Rh", "Rh", "Rh", "Rh", "Rh", "Rh", "Rh", "Rh", "Rh", "Rh", "Rh", "Rh", "Rh", "Rh", "Rh", "Rh", "Rh", "Rh", "Rh", "Rh"], "positions_A": [[-6.611, 3.724, 20.112], [-6.611, 5.555, 21.646], [-6.611, 5.505, 18.455], [-3.438, 3.717, 20.112], [-3.442, 5.55, 21.658], [-3.412, 5.525, 18.516], [-5.022, 6.451, 20.09], [-5.027, 8.283, 21.656], [-5.034, 8.292, 18.559], [-0.268, 3.703, 20.09], [-0.265, 5.536, 21.655], [-0.256, 5.544, 18.559], [-1.853, 6.464, 20.112], [-1.849, 8.297, 21.658], [-1.88, 8.272, 18.516], [-0.001, -0.014, 16.348], [-2.658, -0.016, 16.33], [-5.304, -0.019, 16.348], [0.016, 2.733, 16.346], [-2.629, 2.735, 16.33], [-5.285, 2.734, 16.348], [-6.609, 1.374, 14.48], [-1.322, 4.121, 14.48], [-3.965, 4.121, 14.48], [-6.609, -1.374, 14.48], [-1.322, 1.374, 14.48], [-3.965, 1.374, 14.48], [-5.287, 0.0, 12.609], [-7.931, 0.0, 12.609], [-2.644, 2.747, 12.609], [-5.287, 2.747, 12.609], [-7.931, 2.747, 12.609], [-2.644, 0.0, 12.609], [-3.965, -1.374, 10.706], [-6.609, -1.374, 10.706], [-1.322, 1.374, 10.706], [-3.965, 1.374, 10.706], [-6.609, 1.374, 10.706], [-1.322, 4.121, 10.706], [-2.644, 2.747, 8.815], [-5.287, 2.747, 8.815], [0.0, 0.0, 8.815], [-2.644, 0.0, 8.815], [-5.287, 0.0, 8.815], [0.0, 2.747, 8.815], [-1.322, 1.374, 7.013], [-3.965, 1.374, 7.013], [-6.609, 1.374, 7.013], [-1.322, 4.121, 7.013], [-3.965, 4.121, 7.013], [-6.609, -1.374, 7.013]]}}], "notes_on_the_results": {"notes": ["the sheet is chemically bound, by over 1 J/m², so mixed states may lie in its gap, and the barriers only say where the free sheet's edges would lie"]}, "run_times": ["starting structure from the learned potential PET-MAD, 2 runs (45 to 51 atoms): 40 to 41 s each on 16 vCPUs (AMD EPYC).", "r²SCAN+rVV10 relaxation in our DFT code, 2 runs (45 to 51 atoms): 203 to 281 s each on 16 vCPUs (Intel Xeon).", "r²SCAN+rVV10 single point in our DFT code, 2 runs (45 to 51 atoms): 147 to 151 s each on 16 vCPUs (AMD EPYC).", "r²SCAN+rVV10 single points on the whole and its two parts in our DFT code, 2 runs (45 to 51 atoms): 99 to 114 s each on 16 vCPUs (AMD EPYC, Intel Xeon)."]}